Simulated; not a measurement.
{"material": "amorphous SiO₂/largely crystalline HfO₂ with an oxide layer of 50% In and 50% Li, at 3.6×10¹⁴ cations/cm²", "family": "thinner and thicker dipole layers between amorphous silica and largely crystalline hafnia", "design": {"dopant": "Li", "codopant": "In", "share": 50, "cations": 4}, "added_cations_1e14_per_cm2": {"In": 1.81, "Li": 1.81}, "method": "Learned potentials made this structure. NEP89 quenched the two films, and PET-MAD relaxed them, and then, with every mass set to 25 u, melted the middle of the stack at 5000 K, held it at 3200 K for 4.5 ps, cooled it to 1400 K in 9 ps and then to 100 K, and relaxed it. r²SCAN at 500 eV (PAW, Γ point, dipole correction) then relaxed it for up to 12 steps, towards 0.12 eV/Å. Atoms tagged 0 stayed where the potentials put them, and those tagged 2 moved as one body. The undoped stacks' and crystalline oxides' values were calculated beforehand in the DFT code, with the same PAW files. A threshold shift is the vacuum step of a blank, which is the same stack with a layer of HfO₂, less this stack's. The blank's layer has as many cations as this one. What HSE06 adds to the blank is taken from a blank with eight. No cell was tested for whether bonds still join the silica to the hafnia.", "check_against_measurements": "At this dose the method failed its check. With La, Al and Y, mean shifts from the blank were 0.165 V off, where predicting no shift gives 0.166, though the three came out in the measured order. From the stack with no layer, which wasn't the check's zero, they were 0.05 V off. The measured values were interpolated or scaled from other doses, and the other elements and quantities are unchecked at this one. No measured shift was compared for In. No measured shift was compared for Li.", "limits": "There is no silicon channel, gate metal or fixed charge, and the layer was put at the interface by hand. The potentials have no explicit long-range electrostatics. PET-MAD's energies favour large dipoles more than r²SCAN's do, so it probably exaggerates differences between layers. The slab's free faces can set its gap. The melt's height is fixed by an assumed volume for each oxide, which the added thickness mostly repeats.", "note": "This is one small glass. Its step scatters from glass to glass by 0.6 to 1.2 V, depending on the layer, so only the mean of many is a prediction. A state's shares are as the DFT code divides it among the atoms, and another division would give other shares.", "zero_of_the_shifts": "The blank only adds HfO₂ to HfO₂, which should shift nothing, yet its vacuum step lies 0.21 ± 0.05 V from that of the stack with no layer, for an unknown cause. So the zero of these shifts is unsure by about that much, and those from the blank were mostly more negative than the measured ones.", "threshold_shift_of_all_cells_V": {"mean": -0.477, "standard_error": 0.083, "cells": 128, "mean_from_the_stack_with_no_layer": -0.264}, "r2SCAN": {"vacuum_step_hafnia_less_silica_eV": -1.513, "slab_gap_eV": 2.607, "highest_filled_state_shares": {"Si": 0.0, "O": 0.92, "Hf": 0.04, "In": 0.0, "Li": 0.03}, "lowest_empty_state_shares": {"Si": 0.05, "O": 0.52, "Hf": 0.02, "In": 0.41, "Li": 0.0}, "threshold_shift_V": -0.894, "largest_force_left_eV_per_angstrom": 1.323, "dopants": {"In": {"effective_coordination_number": 4.25, "oxygen_bond_angstrom": 2.083, "share_of_its_oxygens_on_Si": 0.89, "share_of_its_oxygens_on_Hf": 0.33}, "Li": {"effective_coordination_number": 3.27, "oxygen_bond_angstrom": 1.979, "share_of_its_oxygens_on_Si": 0.17, "share_of_its_oxygens_on_Hf": 1.0}}, "Si_O_Si_bridges": 42, "oxygens_on_one_Si": 12, "O_O_bonds": 0}, "structure_from_the_learned_potentials": {"cell_angstrom": [10.5, 10.5, 27.0], "elements": "Si O O O O O Si O O O O O Si Si O Si O O O Si O O O Si O Si Si Si O O Si Si O Si Si Si O O O Si Si O Si O O Si O O O O O Si O Si O O O O Si O Si O Si O O O O O O O O O O O O O O O Hf Hf O O O O O Hf Hf Hf Hf O O O O O O O Hf O Hf Hf O Hf O Hf Hf O O O O O Hf O O O O O O Hf O O O Hf O O Hf Hf O Hf O O Hf O Hf Hf O Hf O O O O O O Hf Hf O O O O In Li Li In", "tags": "11011111001111111000010010000111011000100000100000101010101000101110011111122212122121211121221121222221222111211212211212111112221221221112221111111111", "positions_angstrom": [[10.106, 2.147, 11.572], [2.901, 7.256, 12.547], [5.498, 1.942, 7.608], [5.773, 6.626, 10.215], [3.083, 1.913, 12.091], [3.586, 7.985, 9.644], [2.578, 6.773, 9.281], [0.756, 5.952, 14.947], [8.62, 5.064, 6.508], [3.021, 6.167, 7.814], [10.468, 3.549, 12.222], [8.556, 1.842, 11.767], [5.076, 8.09, 10.281], [4.334, 1.797, 11.072], [4.91, 8.666, 11.784], [5.74, 4.087, 11.87], [7.121, 4.697, 11.26], [2.45, 4.68, 5.605], [6.457, 4.384, 7.837], [3.416, 8.642, 6.069], [3.221, 0.674, 7.248], [8.103, 5.956, 9.136], [1.993, 8.897, 6.865], [6.089, 3.212, 6.785], [6.697, 7.644, 17.158], [8.752, 9.887, 7.13], [2.376, 6.126, 6.299], [6.188, 8.374, 7.62], [5.011, 3.895, 5.782], [3.733, 1.324, 9.633], [3.158, 5.705, 12.115], [2.101, 0.913, 12.912], [9.232, 0.253, 5.83], [7.288, 6.135, 10.562], [0.116, 7.442, 14.724], [0.744, 7.982, 7.391], [3.233, 3.182, 7.6], [9.786, 8.64, 7.302], [1.117, 7.475, 8.917], [7.53, 5.58, 7.624], [8.826, 3.444, 6.409], [0.48, 1.343, 7.448], [0.002, 1.269, 5.888], [3.533, 9.895, 5.038], [2.624, 5.719, 10.512], [3.462, 3.5, 6.001], [7.404, 2.807, 5.938], [4.726, 8.61, 7.002], [8.807, 0.345, 8.449], [3.287, 2.171, 5.094], [7.91, 7.191, 11.624], [3.953, 1.818, 8.149], [6.088, 3.034, 13.022], [2.821, 0.724, 5.641], [4.751, 5.326, 12.281], [9.991, 2.781, 5.481], [1.972, 1.457, 14.419], [9.069, 2.975, 7.951], [8.194, 8.18, 12.916], [6.768, 6.92, 7.202], [9.789, 1.638, 8.508], [0.836, 6.633, 6.461], [3.643, 8.667, 12.882], [7.237, 9.408, 6.956], [7.329, 8.142, 14.274], [10.389, 1.944, 9.959], [2.459, 4.681, 13.08], [3.229, 7.18, 5.388], [1.272, 0.677, 5.127], [1.272, 8.54, 14.749], [4.928, 3.264, 10.709], [6.038, 8.843, 9.181], [1.03, 3.553, 15.977], [8.893, 5.325, 18.266], [8.849, 1.758, 18.318], [10.037, 5.293, 21.912], [1.98, 5.299, 21.952], [7.548, 3.551, 20.144], [2.766, 8.798, 16.084], [0.832, 0.043, 21.532], [1.497, 7.407, 17.195], [10.074, 3.543, 19.955], [1.981, 8.792, 21.952], [7.148, 1.053, 14.624], [4.782, 5.305, 21.893], [10.194, 0.139, 17.808], [3.412, 8.798, 20.417], [10.092, 3.528, 17.695], [2.278, 5.376, 16.627], [6.518, 10.256, 16.816], [4.783, 1.804, 21.895], [3.945, 8.805, 18.156], [10.074, 7.045, 19.956], [4.823, 7.05, 19.935], [8.787, 3.33, 16.249], [9.022, 0.066, 16.236], [8.665, 5.301, 20.44], [3.758, 6.819, 16.202], [8.665, 1.801, 20.439], [0.832, 7.046, 21.534], [7.55, 7.053, 20.144], [6.073, 0.053, 21.527], [4.782, 8.802, 21.891], [2.294, 1.75, 16.473], [0.834, 3.544, 21.534], [2.294, 0.045, 20.134], [4.822, 3.548, 19.939], [0.578, 0.968, 12.245], [2.591, 9.9, 12.512], [3.547, 1.814, 18.275], [6.075, 3.552, 21.527], [9.499, 7.543, 15.961], [3.488, 3.579, 16.28], [7.222, 5.302, 21.956], [6.113, 1.845, 18.113], [2.297, 3.548, 20.137], [10.037, 8.801, 21.911], [7.084, 1.019, 12.721], [6.05, 5.184, 17.949], [1.984, 1.794, 21.951], [6.174, 3.292, 16.103], [6.075, 7.052, 21.524], [4.006, 8.835, 14.414], [9.738, 7.684, 13.343], [7.77, 8.86, 16.092], [5.019, 6.868, 17.792], [0.834, 1.919, 17.891], [3.414, 1.797, 20.42], [7.225, 1.804, 21.962], [7.546, 0.054, 20.145], [4.977, 3.525, 17.726], [7.222, 8.804, 21.957], [3.413, 5.3, 20.419], [4.898, 0.191, 17.828], [2.294, 7.048, 20.132], [8.664, 8.803, 20.438], [9.205, 8.778, 18.294], [0.839, 5.154, 17.983], [8.158, 9.703, 12.38], [4.821, 0.051, 19.938], [10.042, 1.794, 21.908], [10.073, 0.041, 19.952], [10.174, 6.924, 17.862], [7.482, 1.759, 16.482], [5.449, 0.787, 11.595], [3.751, 0.262, 16.208], [1.424, 10.229, 16.908], [3.525, 5.276, 18.312], [0.779, 4.028, 13.981], [7.51, 4.785, 16.828], [5.14, 3.322, 14.619], [0.09, 9.238, 11.294]]}, "structure_after_r2SCAN": {"cell_angstrom": [10.5, 10.5, 27.0], "elements": "Si O O O O O Si O O O O O Si Si O Si O O O Si O O O Si O Si Si Si O O Si Si O Si Si Si O O O Si Si O Si O O Si O O O O O Si O Si O O O O Si O Si O Si O O O O O O O O O O O O O O O Hf Hf O O O O O Hf Hf Hf Hf O O O O O O O Hf O Hf Hf O Hf O Hf Hf O O O O O Hf O O O O O O Hf O O O Hf O O Hf Hf O Hf O O Hf O Hf Hf O Hf O O O O O O Hf Hf O O O O In Li Li In", "tags": "11011111001111111000010010000111011000100000100000101010101000101110011111122212122121211121221121222221222111211212211212111112221221221112221111111111", "positions_angstrom": [[10.165, 1.989, 11.511], [2.85, 7.015, 12.516], [5.498, 1.942, 7.608], [5.772, 6.518, 10.18], [3.354, 1.668, 12.1], [3.562, 7.921, 9.684], [2.542, 6.734, 9.26], [1.004, 5.632, 14.825], [8.62, 5.064, 6.508], [3.021, 6.167, 7.814], [10.472, 3.323, 12.288], [8.662, 1.561, 11.724], [5.071, 7.979, 10.247], [4.523, 1.624, 10.972], [4.904, 8.515, 11.784], [5.806, 4.007, 11.821], [7.191, 4.649, 11.284], [2.45, 4.68, 5.605], [6.457, 4.384, 7.837], [3.416, 8.642, 6.069], [3.221, 0.674, 7.248], [8.143, 5.903, 9.122], [1.993, 8.897, 6.865], [6.089, 3.212, 6.785], [6.677, 7.311, 16.93], [8.752, 9.887, 7.13], [2.376, 6.126, 6.299], [6.188, 8.374, 7.62], [5.011, 3.895, 5.782], [3.773, 1.233, 9.614], [3.156, 5.481, 12.002], [2.277, 0.778, 12.826], [9.232, 0.253, 5.83], [7.297, 6.057, 10.499], [0.172, 6.998, 14.737], [0.744, 7.982, 7.391], [3.233, 3.182, 7.6], [9.786, 8.64, 7.302], [1.103, 7.477, 8.936], [7.53, 5.58, 7.624], [8.826, 3.444, 6.409], [0.48, 1.343, 7.448], [0.002, 1.269, 5.888], [3.533, 9.895, 5.038], [2.637, 5.592, 10.424], [3.462, 3.5, 6.001], [7.404, 2.807, 5.938], [4.726, 8.61, 7.002], [8.807, 0.345, 8.449], [3.287, 2.171, 5.094], [7.926, 7.168, 11.497], [3.953, 1.818, 8.149], [6.167, 2.928, 12.986], [2.821, 0.724, 5.641], [4.777, 5.191, 12.224], [9.991, 2.781, 5.481], [2.015, 1.251, 14.314], [9.069, 2.975, 7.951], [8.374, 7.905, 12.863], [6.768, 6.92, 7.202], [9.789, 1.638, 8.508], [0.836, 6.633, 6.461], [3.648, 8.388, 12.835], [7.237, 9.408, 6.956], [7.452, 7.954, 14.151], [10.464, 1.942, 9.93], [2.537, 4.324, 12.873], [3.229, 7.18, 5.388], [1.272, 0.677, 5.127], [1.071, 8.381, 14.617], [5.083, 3.112, 10.668], [6.034, 8.781, 9.203], [1.112, 3.248, 15.938], [8.912, 5.007, 18.111], [8.874, 1.44, 18.167], [10.019, 4.979, 21.789], [1.962, 4.984, 21.828], [7.53, 3.236, 20.02], [2.826, 8.534, 16.115], [0.814, -0.271, 21.409], [1.444, 7.146, 16.946], [10.056, 3.228, 19.832], [1.963, 8.478, 21.828], [7.167, 0.784, 14.552], [4.763, 4.99, 21.77], [10.221, -0.149, 17.698], [3.394, 8.483, 20.294], [10.13, 3.231, 17.609], [2.357, 5.077, 16.545], [6.647, 9.963, 16.808], [4.765, 1.49, 21.772], [3.948, 8.51, 17.974], [10.056, 6.73, 19.832], [4.805, 6.735, 19.812], [8.883, 3.021, 16.102], [9.144, -0.237, 16.048], [8.647, 4.986, 20.316], [3.787, 6.528, 16.112], [8.646, 1.486, 20.316], [0.814, 6.731, 21.411], [7.532, 6.738, 20.021], [6.055, -0.262, 21.404], [4.764, 8.488, 21.768], [2.363, 1.46, 16.46], [0.815, 3.23, 21.411], [2.276, -0.27, 20.01], [4.804, 3.234, 19.816], [0.724, 0.788, 12.143], [2.48, 9.64, 12.484], [3.584, 1.534, 18.149], [6.056, 3.237, 21.403], [9.462, 7.031, 15.831], [3.582, 3.305, 16.107], [7.204, 4.988, 21.833], [6.152, 1.575, 18.003], [2.278, 3.234, 20.014], [10.019, 8.486, 21.788], [7.09, 1.078, 12.721], [6.101, 4.89, 17.865], [1.966, 1.48, 21.828], [6.256, 3.034, 16.003], [6.056, 6.738, 21.4], [3.914, 8.598, 14.366], [9.874, 7.176, 13.241], [7.871, 8.567, 16.066], [5.066, 6.556, 17.701], [0.87, 1.612, 17.82], [3.395, 1.483, 20.296], [7.206, 1.49, 21.838], [7.528, -0.26, 20.022], [5.033, 3.25, 17.632], [7.204, 8.489, 21.834], [3.394, 4.985, 20.296], [4.979, -0.084, 17.736], [2.275, 6.733, 20.009], [8.646, 8.489, 20.315], [9.176, 8.465, 18.07], [0.88, 4.879, 17.875], [8.822, 9.456, 12.5], [4.803, -0.264, 19.815], [10.024, 1.48, 21.785], [10.054, -0.274, 19.829], [10.177, 6.579, 17.786], [7.54, 1.483, 16.409], [5.635, 0.593, 11.457], [3.824, -0.009, 16.121], [1.475, 9.957, 16.792], [3.561, 4.955, 18.187], [0.959, 3.687, 13.954], [7.558, 4.535, 16.678], [5.038, 3.21, 14.639], [0.355, 9.331, 12.948]]}, "run_times": ["melt and quench of 2 cells with the learned potential PET-MAD, 64 runs (152 atoms): 3,425 to 6,943 s each on 4 vCPUs (AMD EPYC, Intel Xeon).", "r²SCAN relaxation, 128 runs (152 atoms): 103 to 882 s each on 16 vCPUs (AMD EPYC, Intel Xeon).", "HSE06 single point, 4 runs (152 atoms): 341 to 690 s each on 16 vCPUs (AMD EPYC, Intel Xeon)."]}